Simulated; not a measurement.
{"formula": "LaZrCu", "space_group": "Cmcm", "property": "electric field gradients and quadrupole couplings", "method": {"name": "r²SCAN", "program": "dft", "known_error": "In our tests on 74 crystals, 83 quadrupole couplings of various elements lay typically 10% from the measured ones, and within 25% four times in five, though small ones can be far off."}, "notes": ["The gradients are for atoms at rest. Vzz is the tensor's principal value of largest size. A coupling is the size of eQVzz/h, for the isotope's tabulated quadrupole moment Q (Stone, IAEA, INDC(NDS)-0833, 2021)."], "caution": "Some of these results are doubtful; see the notes after them.", "structure": {"cell": {"a": 3.468, "b": 16.193, "c": 5.056}, "sites": [["La", "4c", 0, 0.0738, 0.25], ["Zr", "4c", 0, 0.7685, 0.25], ["Cu", "4c", 0, 0.3948, 0.25]], "relaxed_in": "r²SCAN", "starting_structure": "a calculated one from the Alexandria database"}, "values": {"sites": {"La": {"Vzz_1e21_V_per_m2": 8.2, "asymmetry": 0.2, "isotope": "139La", "quadrupole_coupling_size_MHz": 40.8, "highest_NQR_line_MHz": 8.72}, "Zr": {"Vzz_1e21_V_per_m2": 5.46, "asymmetry": 0.79, "isotope": "91Zr", "quadrupole_coupling_size_MHz": 23.2, "highest_NQR_line_MHz": 6.37}, "Cu": {"Vzz_1e21_V_per_m2": 0.9, "asymmetry": 0.1, "Vzz_axis": "along a", "isotope": "63Cu", "quadrupole_coupling_size_MHz": 4.8, "highest_NQR_line_MHz": 2.41}}}, "ground_state": {"method": "r²SCAN", "program": "dft", "energy_above_hull_meV_per_atom": 87, "magnetic_order": "none"}, "notes_on_the_results": {"notes": ["By Löwdin's projections, Cu's d orbitals hold 9.66 electrons, and dxy + dx²−y² − (dxz + dyz)/2 − dz² is 0.00, with z along the axis of Vzz. These counts move charge from anions to cations, so they compare only between sites with like neighbours, and to about 0.03 electron. A positive imbalance makes Vzz more positive, but uneven p orbitals, which aren't counted, often outweigh it.", "At La and Zr, a coarser mesh of k-points may change the gradient by up to a quarter, or by 0.04 × 10²¹ V/m² where it is small."]}, "run_times": {"this_property": ["r²SCAN single point with electric field gradients (6 atoms, 2,750 k-points): 21 s on 16 vCPUs (AMD EPYC).", "r²SCAN single point with electric field gradients (6 atoms, 1,280 k-points): 74 s on 4 vCPUs (Intel Xeon).", "r²SCAN single point (6 atoms, 630 k-points): 56 s on 4 vCPUs (Intel Xeon).", "Together these used 14 vCPU-minutes."]}}